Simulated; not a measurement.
{"formula": "CdZn(SCN)4", "space_group": "I-4", "property": "band gap", "method": {"name": "HSE06, without phonons or spin–orbit coupling, but for the values that name the coupling", "program": "dft", "known_error": "In our tests on crystals other than halides to which it gave 4 to 6 eV, HSE06 missed 14 measured band gaps by 0.4 eV on average, nearly always too narrow, and 28 edges of absorption by as much, either way."}, "notes": ["Coordinates of k are in the reciprocal axes of the conventional cell."], "structure": {"cell": {"a": 11.115, "c": 4.548}, "sites": [["Cd", "2a", 0, 0, 0], ["Zn", "2c", 0, 0.5, 0.25], ["C", "8g", 0.0734, 0.2753, 0.8849], ["N", "8g", 0.0441, 0.3611, 0.0131], ["S", "8g", 0.1178, 0.1571, 0.6993]], "relaxed_in": "r²SCAN", "starting_structure": "a calculated one from the Materials Project"}, "values": {"band_gap_eV": 4.68, "gap_type": "indirect", "valence_top_at": "zone-boundary point k = (0.5, 0, 0.5)", "conduction_bottom_at": "Γ", "least_direct_gap_eV": 4.83, "least_direct_gap_at": "Γ", "band_gap_with_spin_orbit_eV": 4.68}, "ground_state": {"method": "r²SCAN", "program": "dft", "energy_above_hull_meV_per_atom": 271, "band_gap_eV": 3.93, "magnetic_order": "none"}, "notes_on_the_results": {"notes": ["Spin–orbit coupling doesn't change the gap in r²SCAN on this structure, and so is taken not to change HSE06's."]}, "run_times": {"this_property": ["HSE06 single point with band energies (14 atoms, 24 k-points, bands at 1 k-point): 11 s on 16 vCPUs (AMD EPYC).", "r²SCAN+SOC single point with band energies (14 atoms, 45 k-points, with a search for the band edges over many further k-points): 21 s on 16 vCPUs (AMD EPYC).", "Together these used 8.5 vCPU-minutes.", "Of these, the runs added for a study of the band edges with spin–orbit coupling (methods run: r²SCAN+SOC) used 5.6 vCPU-minutes.", "A calculation may also rest on runs that weren't added for it."]}}